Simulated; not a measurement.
{"material": "amorphous Si₅Te₄₉Se₄₆", "nominal_atomic_percent": {"Se": 46.0, "Si": 5.0, "Te": 49.0}, "how_its_cells_were_made": "A learned potential (a NEP) cooled 6 melts of about 100 atoms (starting temperature 1200 K) at 0.7 K/ps, under 0.3 GPa, and another, PET-MAD, annealed them. VASP, in r²SCAN+rVV10 without spin, then relaxed each glass's atoms and volume at 0 K. The melts were cooled under a load, which was chosen to bring six trial glasses near their measured densities. So fast a quench leaves more disorder than a real glass has, and the composition may really crystallise or unmix.", "cells": 6, "density": {"method": "The volume that VASP's r²SCAN+rVV10 gave after the learned potential's quench.", "known_error": "It was about 4% under the measured density in 32 chalcogenide glasses and films.", "g_per_cm3": 4.97}, "thermal_conductivity": {"method": "Calculated by the harmonic theory of Allen and Feldman, in r²SCAN+rVV10 without spin, by our plane-wave PAW DFT code. That relaxed each cell's atoms again at its volume, to 0.003 eV/Å, and found its force constants by perturbation theory, at 300 eV and Γ. They were interpolated to 4×4×4 wavevectors, with the long-ranged forces of the Born charges. Those forces are left out in cells 2 and 6, where the filled and empty levels at that k-point, which may be a defect's, lie within 0.5 eV, and the levels there are smeared by 0.05 eV. A mode's diffusivity sums its couplings to the others by the heat flux, and we gave that sum's delta function a Gaussian's standard deviation of 0.29 to 0.3 meV, which is four spacings of the lower half of the modes. The modes have Bose–Einstein statistics, and the structure is frozen at every temperature. Anharmonicity, the long free paths of sound waves, any electrons' heat and a film's interfaces are left out.", "known_error": "It usually reads low, and it failed its check on changes. For about 35 chalcogenide glasses and films at room temperature, it gave a median of about 0.75 of the measured value, and 0.6 to 1.15 for eight in ten. Most bulk selenides read about 0.7, as did Ge₂Sb₂Te₅, the best-measured film, while one laboratory's films and two Te-rich glasses mostly read high. It followed the changes among bulk Ge–Ga–Se glasses, but among like tellurides it did worse than assuming none. Other temperatures are unchecked, and many such glasses soften or crystallise below 600 K.", "numerical_tests": "In tests on about ten chalcogenide cells, another k-point moved the value at 300 K by up to 4%, and the recommended 500 eV by about 1% at most. Leaving out the Born charges' forces lowered it by 2 to 6%. VASP's force constants, with our own sum, gave 7% more in one cell. Twice the atoms moved GeSe₂'s by −1 ± 3%.", "cautions": ["Some of these results are doubtful; see the notes after them."], "at_300_k_w_per_m_k": 0.133, "its_standard_error_over_the_cells": 0.002, "by_cell_at_300_k_w_per_m_k": {"1": 0.127, "2": 0.137, "3": 0.13, "4": 0.135, "5": 0.129, "6": 0.137}, "thermal_diffusivity_at_300_k_mm2_per_s": 0.112, "by_temperature_w_per_m_k": {"100 K": 0.125, "150 K": 0.13, "200 K": 0.131, "250 K": 0.132, "300 K": 0.133, "400 K": 0.133, "500 K": 0.133, "600 K": 0.133}, "notes_on_the_results": {"cautions": ["In cells 2, 4 and 6, some interpolated modes away from Γ are imaginary, and are left out."]}}, "minimum_thermal_conductivity": {"method": "Cahill and Pohl's formula, for comparison, with the speeds of sound from Voigt's averages of VASP's r²SCAN+rVV10 elastic constants. For those a learned potential proposed how the ions follow a strain.", "known_error": "It reads high. For about 35 chalcogenides, the value at 300 K was a median 1.3 times the measured one, and 1.1 to 2.1 for eight in ten. Such cells' Young's moduli average about 14% under the measured ones, so the speeds are probably a little low.", "longitudinal_and_transverse_speeds_km_per_s": [2.04, 1.06], "at_300_k_w_per_m_k": 0.22, "at_high_temperature_w_per_m_k": 0.22}, "thermodynamics": {"method": "Our harmonic sums over the same r²SCAN+rVV10 modes of our DFT code, at constant volume.", "known_error": "They weren't checked against measurements. They leave out anharmonicity, expansion, the glass transition and the configurational entropy.", "heat_capacity_j_per_g_k": {"100 K": 0.192, "150 K": 0.217, "200 K": 0.229, "250 K": 0.235, "300 K": 0.239, "400 K": 0.243, "500 K": 0.245, "600 K": 0.246}, "vibrational_entropy_at_300_k_j_per_k_and_mole_of_atoms": 47.0, "zero_point_energy_mev_per_atom": 22.1}, "vibrations": {"method": "Our sums over the same harmonic r²SCAN+rVV10 modes and Allen–Feldman diffusivities of our DFT code, with the cells pooled. A participation ratio is 1 where all atoms share a mode's energy equally.", "known_error": "They weren't checked against measurements. In four cells of various glasses, VASP's wavenumbers agreed within about 5 cm⁻¹ (root mean square). So small a cell describes the lowest band poorly, and overstates a localised mode's participation ratio.", "columns": ["per cent of the modes", "their mean diffusivity in mm²/s", "per cent of the conductivity at 300 K", "their mean participation ratio at Γ", "per cent of the infrared intensity at Γ, by the Born charges of cells 1, 3, 4 and 5"], "by_wavenumber_per_cm": {"0 to 50": [24.1, 0.259, 58.1, 0.46, 7.5], "50 to 100": [30.9, 0.119, 33.8, 0.4, 19.7], "100 to 150": [14.1, 0.039, 5.0, 0.17, 18.3], "150 to 200": [14.3, 0.018, 2.3, 0.09, 19.0], "200 to 250": [10.6, 0.008, 0.7, 0.06, 5.5], "250 to 300": [0.9, 0.0, 0.0, 0.02, 0.5], "300 to 350": [0.6, 0.0, 0.0, 0.03, 0.3], "350 to 400": [1.2, 0.007, 0.1, 0.03, 12.9], "400 to 450": [2.3, 0.003, 0.1, 0.03, 14.2], "450 to 500": [0.9, 0.001, 0.0, 0.03, 2.1]}}, "dielectric_response": {"method": "Perturbation theory in r²SCAN+rVV10 by our DFT code, on one shifted k-point, with the ions' part from the harmonic modes at Γ. One soft mode can dominate that part in a cell, so these are medians over cells 1, 3, 4 and 5.", "known_error": "These weren't checked against measurements, and defect levels in a quenched cell's gap can inflate them. In 99 chalcogenide cells the electronic constant was a median 6% above that of a method in VASP, and the static one 9%. In cells 1, 3, 4 and 5, the program warned that the k-points may be too few for this response.", "electronic_dielectric_constant": 12.5, "static_dielectric_constant": 25.9, "mean_born_charges_e": {"Se": -1.06, "Si": 2.5, "Te": 0.75}}, "run_times": ["r²SCAN+rVV10 relaxation, perturbation theory with a field and Allen–Feldman sums in our DFT code, 4 runs (100 atoms): 3,379 to 3,854 s each on 16 vCPUs (AMD EPYC).", "r²SCAN+rVV10 relaxation, perturbation theory and Allen–Feldman sums in our DFT code, 2 runs (100 atoms): 3,395 to 3,456 s each on 16 vCPUs (AMD EPYC)."]}